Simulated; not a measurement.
{"formula": "Ca2Rh4Ga3Sn", "space_group": "P-4m2", "property": "electric field gradients and quadrupole couplings", "method": {"name": "r²SCAN", "program": "dft", "known_error": "In our tests on 74 crystals, 83 quadrupole couplings of various elements lay typically 10% from the measured ones, and within 25% four times in five, though small ones can be far off."}, "notes": ["The gradients are for atoms at rest. Vzz is the tensor's principal value of largest size. A coupling is the size of eQVzz/h, for the isotope's tabulated quadrupole moment Q (Stone, IAEA, INDC(NDS)-0833, 2021). A site's number counts its element's sites in the structure's order.", "Spin–orbit coupling is left out, which can move the gradients at and beside Sn. In our tests it moved some heavy elements' by next to nothing, and Bi's in Bi₂Se₃ by over half."], "caution": "Some of these results are doubtful; see the notes after them.", "values": {"sites": {"Ca": {"Vzz_1e21_V_per_m2": 0.27, "asymmetry": 0.52, "isotope": "43Ca", "quadrupole_coupling_size_MHz": 0.263, "highest_NQR_line_MHz": 0.055}, "Rh1": {"Vzz_1e21_V_per_m2": 6.92, "asymmetry": 0.0}, "Rh2": {"Vzz_1e21_V_per_m2": 6.78, "asymmetry": 0.0}, "Rh3": {"Vzz_1e21_V_per_m2": 0.81, "asymmetry": 0.68}, "Ga1": {"Vzz_1e21_V_per_m2": -1.53, "asymmetry": 0.0, "Vzz_axis": "along c", "isotope": "69Ga", "quadrupole_coupling_size_MHz": 6.31, "highest_NQR_line_MHz": 3.16}, "Ga2": {"Vzz_1e21_V_per_m2": -1.24, "asymmetry": 0.14, "Vzz_axis": "along c (towards a neighbouring Rh)", "isotope": "69Ga", "quadrupole_coupling_size_MHz": 5.12, "highest_NQR_line_MHz": 2.57}, "Sn": {"Vzz_1e21_V_per_m2": -6.04, "asymmetry": 0.0}}}, "structure": {"cell": {"a": 4.342, "c": 10.012}, "sites": [["Ca", "2g", 0, 0.5, 0.2288], ["Rh", "1a", 0, 0, 0], ["Rh", "1b", 0.5, 0.5, 0], ["Rh", "2g", 0, 0.5, 0.637], ["Ga", "1c", 0.5, 0.5, 0.5], ["Ga", "2g", 0, 0.5, 0.8829], ["Sn", "1d", 0, 0, 0.5]], "relaxed_in": "r²SCAN", "starting_structure": "a calculated one from the Alexandria database"}, "ground_state": {"method": "r²SCAN", "program": "dft", "energy_above_hull_meV_per_atom": 40, "magnetic_order": "none"}, "notes_on_the_results": {"notes": ["By Löwdin's projections, Ga1's p orbital along the axis of Vzz holds 0.79 electrons, and the two across it 0.68 each on average; Ga2's p orbital along the axis of Vzz holds 0.77 electrons, and the two across it 0.75 each on average. These counts move charge from anions to cations, so they compare only between sites with like neighbours, and to about 0.03 electron. In our tests an imbalance of under 0.2 electron followed the gradient poorly.", "At Ca, Rh1, Rh2, Rh3 and Sn, a coarser mesh of k-points may change the gradient by up to a quarter, or by 0.04 × 10²¹ V/m² where it is small."]}, "run_times": {"this_property": ["r²SCAN single point with electric field gradients (10 atoms, 2,048 k-points): 27 s on 16 vCPUs (AMD EPYC).", "r²SCAN single point with electric field gradients (10 atoms, 968 k-points): 58 s on 4 vCPUs (AMD EPYC).", "r²SCAN single point (10 atoms, 486 k-points): 46 s on 4 vCPUs (AMD EPYC).", "Together these used 14 vCPU-minutes."]}}